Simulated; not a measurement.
{"formula": "Pd2MnSn", "space_group": "Fm-3m", "property": "relaxed structure and ground state", "method": {"name": "vdW-DF-cx", "program": "VASP 6.6.1", "in_general": "The crystal is relaxed with density functional theory in VASP, a plane-wave PAW code, using vdW-DF-cx, a nonlocal van der Waals functional, with spin. DFT starts from a learned potential's guess (PET-MAD or PET-OMat) where that lies near the starting structure, and from the starting structure too where the guess goes far. A few collinear magnetic orders are tried wherever a moment survives, and the relaxation keeps the starting symmetry unless such an order lowers it. All this is at 0 K, for perfectly ordered crystals, without zero-point energy, spin–orbit coupling or a Hubbard U. VASP gives the energies, forces and stresses, and our own optimiser moves the atoms and the cell, with the stress corrected for the finite cutoff.", "caveats": ["This functional's exchange is a GGA's, which makes a magnetic insulator's gap far too narrow, or closes it. In our test rev-vdW-DF2 gave NiCl₂ 1.0 eV, where HSE06 gave 4.2."]}, "notes": ["This functional's exchange is a GGA's, which makes a magnetic insulator's gap far too narrow, or closes it. In our test rev-vdW-DF2 gave NiCl₂ 1.0 eV, where HSE06 gave 4.2."], "values": {"volume_Å3_per_atom": 15.9, "density_g_per_cm3": 10.09, "formation_energy_eV_per_atom": -0.392, "band_gap_eV": 0.0, "magnetic_order": "ferromagnetic", "net_spin_moment_μB_per_formula_unit": 4.13, "largest_atomic_spin_moment_μB": 3.89}, "structure": {"cell": {"a": 6.337}, "sites": [["Pd", "8c", 0.25, 0.25, 0.25], ["Mn", "4a", 0, 0, 0], ["Sn", "4b", 0.5, 0.5, 0.5]], "relaxed_in": "vdW-DF-cx", "starting_structure": "a measured one from the Crystallography Open Database", "before_relaxation": {"space_group": "Fm-3m", "cell": {"a": 6.383}, "sites": [["Pd", "8c", 0.25, 0.25, 0.25], ["Mn", "4a", 0, 0, 0], ["Sn", "4b", 0.5, 0.5, 0.5]]}}, "measured": ["Measured at an unlisted temperature: a = 6.383 Å (Physica Status Solidi, Sectio A: Applied Research 3, 959, 1970; COD 1538726). The relaxed volume is 2.1% smaller."], "notes_on_the_results": {"notes": ["Relaxed Pd₂MnSn: space group Fm-3m, 4 atoms in the primitive cell, 15.90 Å³ per atom, 10.09 g/cm³", "Neighbours: Pd has 4 Mn at 2.74 Å, 4 Sn at 2.74 Å and 6 Pd at 3.17 Å. Mn has 8 Pd at 2.74 Å and 6 Sn at 3.17 Å. Sn has 8 Pd at 2.74 Å and 6 Mn at 3.17 Å.", "Formation energy: −0.392 eV per atom, from fcc Pd (space group Fm-3m), antiferromagnetic fcc Mn (space group Fm-3m, not its usual form) and white Sn (space group I4_1/amd; vdW-DF-cx puts this form 56 meV per atom lower than grey Sn).", "Magnetism: ferromagnetic, with a net moment of 4.13 μB per formula unit (μ₀M = 0.756 T). The moments within atomic spheres, whose radii are about 0.4 of each atom's shortest bond and so grow with it, are Pd 0.09, Mn 3.89, Sn −0.03 μB.", "This is the lowest state found from five collinear starts. On the structure relaxed from parallel spins, rougher runs with fewer k-points give the states these energies in meV per Mn, by the share of Mn–Mn pairs that are opposed: parallel, 0; 2/3 at 4.48 Å and 1/3 at 6.34 Å, +32; 1/4 at 4.48 Å and half at 6.34 Å, +38; half at 4.48 Å and all at 6.34 Å, +43. With each relaxed and with the full k-points, the best other state of short period lies 42 meV per Mn higher. An order that turns over less often, as with two layers up and two down, or unevenly, as with one spin in four, lies closer to parallel spins, at +32 meV per Mn in the rougher runs, but isn't counted as the best other state. The list leaves out further states, from +69 up.", "Band gap (vdW-DF-cx): none, so it is a metal. The density of states at the Fermi level, averaged over about 0.1 eV, is 0.44 per eV per atom. Its spin polarisation is 14%, in favour of the minority spin."]}, "run_times": {"this_calculation": ["VASP, vdW-DF-cx single point, 7 runs (spin-polarised): from 24 s (4 atoms, 4×4×4 k-mesh, light settings) to 2.8 min (8 atoms, 256 k-points, light settings) on 16 vCPUs, summing to 9.3 min.", "VASP, vdW-DF-cx single point, 2 runs (16 atoms, 128 k-points, spin-polarised, light settings): 2.2 to 3.6 min each on 32 vCPUs (AMD EPYC).", "The learned potential PET-OMat, finite-difference Hessian to precondition DFT's relaxation, 4 runs: from 8 s (4 atoms) to 11 s (8 atoms) on 4 vCPUs (AMD EPYC), summing to 39 s.", "VASP, vdW-DF-cx relaxation, 4 runs (spin-polarised, 3 steps): from 2.7 min (4 atoms, 7×7×7 k-mesh) to 11 min (8 atoms, 392 k-points) on 16 vCPUs, summing to 22 min.", "VASP, vdW-DF-cx single point with band energies (4 atoms, 12×12×12 k-mesh, bands at 72 k-points, spin-polarised): 1.7 min on 16 vCPUs (Intel Xeon).", "Together these used 12 vCPU-hours."]}}